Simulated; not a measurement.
{"formula": "AuRhS2", "space_group": "C2/c", "property": "lattice thermal conductivity", "of": {"temperature_K": 600}, "method": {"name": "the phonons' Boltzmann equation with three-phonon, four-phonon and isotope scattering, and wave-like tunnelling between branches, on forces from r²SCAN", "program": "The DFT code, phono3py 4.13 and FourPhonon 1.3, with our own scripts for the force constants", "known_error": "In our test of r²SCAN near 300 K on 44 crystals that are bonded in three dimensions, it lay typically 13% above single crystals' measured values and 50% above polycrystals', and one in ten was off by a factor of 2."}, "notes": ["The crystal is taken as perfectly ordered, and any mixing of its elements on one kind of site, as in a solid solution, would usually lower the conductivity, and greatly if their masses differ widely.", "The conductivity is a mean over directions, for the perfect lattice as it is at 0 K, whether or not that survives to this temperature.", "The force constants were fitted to the forces in 178 randomly displaced supercells, with Born charges found by perturbation theory with r²SCAN.", "The strongest bonds set the cubic forces' share, which says little of a loosely held atom.", "The carriers' medians are weighted by the heat that each mode carries, and that of the free path needn't be the product of the other two. These medians follow whichever modes still carry the heat, so more scattering can raise them.", "Branches are counted from the lowest at each wavevector.", "The phonons' mesh has 1,530 wavevectors, and a listed mode's share of the heat is that of all its equivalent wavevectors together. The modes nearest Γ also stand for the longer waves that the mesh misses, so their shares, and those of the lowest frequencies, depend on the mesh. The four-phonon rates are sampled at random, so the lifetime and share of a mode that is scattered mostly that way can be far off.", "Tunnelling between branches is in the conductivity, and is left out of the shares of the heat and of the medians.", "Wavevectors q are in the reciprocal axes of the conventional cell.", "The values leave out spin–orbit coupling."], "caution": "The crystal's structure or ground state is in some doubt; see the notes after the results.", "structure": {"cell": {"a": 14.077, "b": 3.55, "c": 6.176, "beta": 106.69}, "sites": [["Au", "4a", 0, 0, 0], ["Rh", "4c", 0.25, 0.25, 0], ["S", "8f", 0.1614, 0.237, 0.6109]], "relaxed_in": "r²SCAN", "starting_structure": "a calculated one from the Alexandria database"}, "values": {"conductivity_W_per_m_K": 5.5, "conductivity_by_axis_W_per_m_K": {"a": 4.3, "b": 6.2, "c": 5.9}, "isotopically_pure_conductivity_W_per_m_K": 5.5, "conductivity_in_100_nm_grains_W_per_m_K": 3.9, "conductivity_by_axis_within_one_100_nm_grain_W_per_m_K": {"a": 2.6, "b": 4.7, "c": 4.5}, "frequency_below_which_heat_is_carried_in_100_nm_grains_cm-1": {"50%": 108, "90%": 191}, "percent_of_heat_by_the_lowest_three_branches_in_100_nm_grains": 24, "lattice_thermal_diffusivity_mm2_per_s": 2.5, "isochoric_heat_capacity_MJ_per_m3_K": 2.17, "heat_carriers": {"median_free_path_nm": 17, "median_speed_km_per_s": 2.3, "median_lifetime_ps": 7.5, "percent_of_heat_capacity_that_carries_half_the_heat": 2.8}, "frequency_below_which_heat_is_carried_cm-1": {"50%": 82, "90%": 182}, "percent_of_heat_by_frequency_cm-1": {"0 to 25": 20, "25 to 50": 20, "50 to 75": 5, "75 to 100": 15, "100 to 125": 9, "125 to 150": 11, "150 to 175": 8, "175 to 200": 5, "200 to 225": 4, "over 225": 2}, "percent_of_heat_by_branch": {"1": 19, "2": 13, "3": 8, "4": 0, "5": 7, "6": 7, "7 to 24": 46}, "modes_that_carry_the_most_heat": [{"branch": 3, "at": "q = (0, 1/17, 0)", "equivalent_wavevectors": 2, "frequency_cm-1": 23, "speed_km_per_s": 3.8, "lifetime_ps": 110, "percent_of_heat": 1.9}, {"branch": 2, "at": "q = (1/5, 1/17, 0)", "equivalent_wavevectors": 4, "frequency_cm-1": 18, "speed_km_per_s": 2.4, "lifetime_ps": 150, "percent_of_heat": 1.8}, {"branch": 1, "at": "q = (1/5, 0, 0)", "equivalent_wavevectors": 2, "frequency_cm-1": 8, "speed_km_per_s": 1.7, "lifetime_ps": 540, "percent_of_heat": 1.7}, {"branch": 3, "at": "q = (1/5, 0, 0)", "equivalent_wavevectors": 2, "frequency_cm-1": 27, "speed_km_per_s": 5.4, "lifetime_ps": 54, "percent_of_heat": 1.7}, {"branch": 1, "at": "q = (0, 0, 1/9)", "equivalent_wavevectors": 2, "frequency_cm-1": 13, "speed_km_per_s": 2.9, "lifetime_ps": 140, "percent_of_heat": 1.6}, {"branch": 2, "at": "q = (0, 0, 1/9)", "equivalent_wavevectors": 2, "frequency_cm-1": 14, "speed_km_per_s": 2.2, "lifetime_ps": 240, "percent_of_heat": 1.6}, {"branch": 1, "at": "q = (1/5, 1/17, 0)", "equivalent_wavevectors": 4, "frequency_cm-1": 16, "speed_km_per_s": 2.2, "lifetime_ps": 140, "percent_of_heat": 1.5}, {"branch": 1, "at": "q = (1/5, 1/17, −1/9)", "equivalent_wavevectors": 4, "frequency_cm-1": 18, "speed_km_per_s": 2.1, "lifetime_ps": 100, "percent_of_heat": 1.0}], "heat_capacity_weighted_anharmonic_linewidth_percent_of_frequency": 4.0, "that_linewidth_without_four_phonon_scattering_percent": 1.2, "cubic_forces_at_classical_thermal_displacements_percent_of_harmonic": 21, "four_phonon_percent_of_heat_carrying_phonons_scattering": 17, "tunnelling_percent_of_conductivity": 2}, "ground_state": {"method": "r²SCAN", "program": "dft", "energy_above_hull_meV_per_atom": 70, "magnetic_order": "none"}, "notes_on_the_results": {"notes": ["The conductivity would be 45% higher without four-phonon scattering, and 1% lower in the relaxation-time approximation. The rise without four-phonon scattering is more than those collisions' share suggests, partly since it rests on modes with little other scattering, which are sampled coarsely.", "Our own correction for the longest sound waves, which phono3py's mesh samples poorly, gives 8% of the conductivity.", "The grains' walls are taken to scatter every phonon. The conductivity in grains includes 0.13 W/(m K) of tunnelling, which was calculated again with the walls' scattering added to the modes' widths. The values by axis within one grain include tunnelling.", "By the fitted force constants, the lowest optical mode at Γ is 52 cm⁻¹, moving the atoms mostly along b, with 98% of its kinetic energy on Au; and the lowest mode of the waves that double the cell, at the zone-boundary point q = (1, 0, 0), is 39 cm⁻¹, moving the atoms mostly along c, with 65% of its kinetic energy on Rh and 35% on S. Under 40 cm⁻¹ the fit can be off by tens of cm⁻¹, and can hide a weak instability. A mode can be low because its atoms are heavy, so these shares needn't show which atom is held most loosely.", "A separate calculation of its harmonic spectrum, by frozen waves, found no imaginary mode at its own wavevectors.", "The remaining notes are on the crystal's structure and ground state.", "The crystal lies 70 meV per atom above another structure of this formula, one from OQMD in space group R-3m.", "In r²SCAN, a gap as narrow as this crystal's is often half the real one, or less."]}, "run_times": {"this_property": ["Drawing of randomly displaced supercells: 1 s on 4 vCPUs (AMD EPYC).", "r²SCAN single point, 182 runs: from 12 s (24 atoms, 36 k-points) to 88 s (40 atoms, 42 k-points) on 16 vCPUs (Intel Xeon), summing to 77 min.", "r²SCAN DFPT permittivity and Born charges with their ground state (8 atoms, 288 k-points, further k-points of its own for the field's response): 93 s on 16 vCPUs (Intel Xeon).", "phono3py and FourPhonon, phonon Boltzmann transport with three-phonon scattering and randomly sampled four-phonon processes, after a fit of force constants to given forces (8 atoms, 1,530 three-phonon q-points): 5.2 min on 16 vCPUs (AMD EPYC).", "Together these used 22 vCPU-hours."]}}